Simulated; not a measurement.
{"formula": "C5H5N5O2", "space_group": "P-1", "property": "spin–orbit splittings at the band edges", "method": {"name": "r²SCAN with spin–orbit coupling", "program": "dft", "known_error": "In our tests on 11 semiconductors with no atom heavier than tellurium, r²SCAN's split-off energies were typically 5% under the measured ones (in Carrier and Wei, arXiv:cond-mat/0403409), while its gaps are usually too narrow, and its spin splittings have had only one test against measurement (Sakano et al., arXiv:1205.3005)."}, "notes": ["The bands, and so the gap, were made self-consistent with spin–orbit coupling, with no atom moved.", "The crystal has an inversion, which with time reversal keeps every level twofold, so no band's spins are split.", "Coordinates of k are in the reciprocal axes of the conventional cell."], "caution": "The crystal's structure or ground state is in some doubt; see the notes after the results.", "values": {"r²SCAN_gap_without_the_coupling_eV": 1.79, "r²SCAN_gap_with_the_coupling_eV": 1.79, "valence_top_at": "zone-boundary point k = (0, 0.5, 0)", "conduction_bottom_at": "near k = (0.46, 0.54, 0.29)", "valence_spin_splitting_meV": 0, "valence_spin_splitting_coefficient_α_eV_Å": 0, "conduction_spin_splitting_meV": 0, "conduction_spin_splitting_coefficient_α_eV_Å": 0}, "structure": {"cell": {"a": 6.8, "b": 9.769, "c": 11.284, "alpha": 89.65, "beta": 71.18, "gamma": 69.4}, "sites": [["C", "2i", 0.201, 0.3376, 0.0712], ["C", "2i", 0.2334, 0.8336, 0.3461], ["C", "2i", 0.2257, 0.1235, 0.9285], ["C", "2i", 0.238, 0.6205, 0.482], ["C", "2i", 0.2358, 0.0829, 0.116], ["C", "2i", 0.2567, 0.9756, 0.9449], ["C", "2i", 0.2632, 0.474, 0.4539], ["C", "2i", 0.2668, 0.58, 0.2871], ["C", "2i", 0.2695, 0.3614, 0.534], ["C", "2i", 0.2789, 0.8612, 0.859], ["H", "2i", 0.0427, 0.4193, 0.0725], ["H", "2i", 0.0739, 0.9158, 0.4037], ["H", "2i", 0.2143, 0.3434, 0.1645], ["H", "2i", 0.2307, 0.1046, 0.211], ["H", "2i", 0.2521, 0.8391, 0.2468], ["H", "2i", 0.2452, 0.3732, 0.6338], ["H", "2i", 0.2667, 0.8717, 0.7657], ["H", "2i", 0.2741, 0.6013, 0.192], ["H", "2i", 0.3372, 0.3584, 0.0012], ["H", "2i", 0.3677, 0.8539, 0.3659], ["O", "2i", 0.185, 0.8249, 0.6018], ["O", "2i", 0.1873, 0.3271, 0.8264], ["O", "2i", 0.2109, 0.6195, 0.6859], ["O", "2i", 0.2177, 0.1226, 0.7308], ["N", "2i", 0.2098, 0.692, 0.5947], ["N", "2i", 0.2092, 0.1947, 0.8241], ["N", "2i", 0.2135, 0.1896, 0.0405], ["N", "2i", 0.242, 0.6858, 0.3721], ["N", "2i", 0.2624, 0.9538, 0.0634], ["N", "2i", 0.2802, 0.4524, 0.3313], ["N", "2i", 0.2917, 0.2338, 0.4847], ["N", "2i", 0.2956, 0.7344, 0.9011], ["N", "2i", 0.3098, 0.6259, 0.9396], ["N", "2i", 0.3113, 0.1247, 0.4401]], "relaxed_in": "r²SCAN+rVV10", "starting_structure": "a measured one from the Crystallography Open Database"}, "ground_state": {"method": "r²SCAN+rVV10", "program": "dft", "energy_above_hull_meV_per_atom": 483, "magnetic_order": "none"}, "notes_on_the_results": {"notes": ["Without the coupling, neither edge is a threefold level that lies clear of the other bands, so no split-off energy is given.", "The remaining notes are on the crystal's structure and ground state.", "Its volume ends 7% smaller than in the measured structure from which it began. The calculation leaves out thermal and zero-point expansion.", "In our tests on crystals of molecules, so narrow a gap in r²SCAN+rVV10 was typically 25 to 40% narrower than HSE06's, which may itself be too narrow."]}, "run_times": {"this_property": ["r²SCAN single point, 2 runs (68 atoms): 10 s (16 k-points) and 16 s (72 k-points) on 16 vCPUs (AMD EPYC).", "r²SCAN single point with band energies, 3 runs (68 atoms, 16 k-points): from 11 s (bands at 15 k-points) to 24 s (bands at 78 k-points) on 16 vCPUs (AMD EPYC), summing to 51 s.", "r²SCAN+SOC single point with band energies (68 atoms, 16 k-points, with a search for the band edges over many further k-points): 32 s on 16 vCPUs (AMD EPYC).", "Together these used 29 vCPU-minutes."]}}